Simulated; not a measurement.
{"formula": "V4Cr3Ir", "space_group": "P4/mmm", "property": "Bader charges", "method": {"name": "r²SCAN, with Bader's analysis of the density", "program": "our DFT code", "known_error": "In our tests on over 100 crystals, our DFT code's and VASP's mean charges of an element differed by 0.01 e in the median, and by about 0.3 e at most, in perchlorates, where our DFT code's match a calculation with all the electrons."}, "notes": ["Sites are numbered by element in the order of the structure's list, and are given only where an element's atoms differ by 0.05 e or more.", "A Bader charge is not an oxidation state: in a salt it's usually smaller, and in an alloy it also counts how the atoms share the space.", "Our own script averages the atoms' charges, and gives any maximum of the density on a bond between two like atoms of a non-metal or metalloid to those atoms.", "Electrons between the atoms, as in an electride, count as an atom's unless the density has a maximum there.", "The values leave out spin–orbit coupling.", "The remaining notes are on the crystal's structure and ground state.", "r²SCAN puts the magnetic metals Cr, Fe and Co too low in energy beside many of their compounds, so one that has been made can seem unstable, most of all where that element is among its competing phases.", "r²SCAN can give a metal moments that are too large, or that the real one lacks, and can choose the wrong order."], "structure": {"cell": {"a": 4.181, "c": 5.925}, "sites": [["V", "4i", 0, 0.5, 0.2438], ["Cr", "1a", 0, 0, 0], ["Cr", "1b", 0, 0, 0.5], ["Cr", "1c", 0.5, 0.5, 0], ["Ir", "1d", 0.5, 0.5, 0.5]], "relaxed_in": "r²SCAN", "starting_structure": "a calculated one from the Alexandria database"}, "values": {"mean_charges_e": {"V": 0.71, "Cr": -0.22, "Ir": -2.2}, "charges_of_unlike_sites_e": {"Cr1": -0.4, "Cr2": 0.04, "Cr3": -0.29}, "mean_basin_volumes_Å3": {"V": 10.6, "Cr": 13.2, "Ir": 21.7}}, "ground_state": {"method": "r²SCAN", "program": "our DFT code", "energy_above_hull_meV_per_atom": 42, "magnetic_order": "ferrimagnetic"}, "run_times": {"this_property": ["Our DFT code, r²SCAN single point with Bader charges (8 atoms, 864 k-points, spin-polarised): 2.7 min on 4 vCPUs (Intel Xeon)."]}}